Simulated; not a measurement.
{"formula": "MgGaF5", "space_group": "C222_1", "property": "point defect", "of": {"defect": "F vacancy", "site": ["F", "8c", 0.1953, 0.1018, 0.9973]}, "method": {"name": "HSE06 supercell at one k-point, with the atoms held where r²SCAN left them after a search in PBEsol, and corrected for its size", "program": "VASP 6.6.1, with our DFT code for the band gap and the permittivities, and pydefect 0.10.1 for the correction", "known_error": "Seven anion vacancies' levels were 0.5 eV from measured ones on average."}, "notes": ["Charges from +1 to −1 were calculated, in a supercell of 84 atoms whose images lie 10.0 Å apart. There, at one mean-value k-point, away from Γ, VASP relaxed nine defect structures with PBEsol, and then, with r²SCAN, the best at each charge that the defect held. A relaxation stops, often at its first step in the second functional, once it is predicted to gain under 4 meV more in the first or 8 meV in the second, and that gain is counted. One that runs out of steps may have up to 50 meV left. The size correction (after Kumagai and Oba) uses a static permittivity of 5.5 to 6.5 by axis. Of three sites it is on the one that is lowest at a charge of +1, by 0.24 and 0.25 eV in PBEsol. Its other charges were started only there, and on another site its levels may differ.", "The remaining notes are on the crystal's structure and ground state.", "The gap of a halide in r²SCAN is typically 25 to 35% too narrow, by our tests."], "caution": "Some of these results are doubtful; see the notes after them.", "values": {"host_band_gap_eV": 8.34, "stable_charges": [1, 0, -1], "further_charges_may_be_stable": true, "transition_levels": [{"charges": "+1/0", "above_valence_band_eV": 6.39, "below_conduction_band_eV": 1.94}, {"charges": "0/-1", "above_valence_band_eV": 6.44, "below_conduction_band_eV": 1.89}]}, "structure": {"cell": {"a": 4.744, "b": 14.141, "c": 4.575}, "sites": [["Mg", "4b", 0, 0.1887, 0.25], ["Ga", "4b", 0, 0.4083, 0.25], ["F", "4a", 0.6626, 0, 0], ["F", "8c", 0.1716, 0.3026, 0.0338], ["F", "8c", 0.1953, 0.1018, 0.9973]], "relaxed_in": "r²SCAN", "starting_structure": "a calculated one, made by putting other elements into a structure from the Materials Project or the Crystallography Open Database and relaxing it with the learned potential PET-OMat"}, "ground_state": {"method": "r²SCAN", "program": "our DFT code", "energy_above_hull_meV_per_atom": 17, "magnetic_order": "none"}, "notes_on_the_results": {"notes": ["VASP then ran HSE06 on three of the defect's structures and on the perfect cell, with the atoms held. Those are the states that were stable in r²SCAN or might become so, and the hybrid hasn't tested any other charge. The valence-band top is the perfect cell's highest level, moved by r²SCAN's step from its k-point to the true top, and the gap of 8.3 eV is HSE06's by our DFT code.", "As the Fermi level rises through the gap, the defect's charge seems to go from +1 to 0, then −1. (+1/0) lies 6.39 eV above the valence-band top and 1.94 eV below the conduction-band bottom. (0/−1) lies 6.44 eV above the valence-band top and 1.89 eV below the conduction-band bottom.", "Counting from the valence-band top, the study from r²SCAN's energies, in the same gap, has (+1/0) at 6.20 eV; (0/−1) at 6.42 eV.", "At a charge of +1, its nearest Ga (at first 1.84 Å away) moves about 0.35 Å outwards, and its nearest Mg (at first 1.93 Å away) moves about 0.25 Å outwards. At a charge of 0, with one unpaired electron and 62% of the atoms' spin on one Ga, its nearest Ga (at first 1.84 Å away) moves about 0.1 Å inwards, and its nearest Mg (at first 1.93 Å away) moves about 0.1 Å outwards. At a charge of −1, its nearest Ga (at first 1.84 Å away) moves about 0.55 Å inwards, and its nearest Mg (at first 1.93 Å away) moves about 0.2 Å inwards.", "The study in r²SCAN has these doubts, which the hybrid hasn't tested. A separate search, for the crystal's doping limits, found this defect lower, with a formation energy at the valence-band top of 7.20 eV at a charge of −1, though perhaps on another site. So a stable charge or a level may be missing or wrong here.", "The charge 0 is stable by only 0.03 eV, which is within this method's error, so it may not be stable at all. HSE06 often makes so wide a gap too narrow, by a few tenths of an eV or, in the widest, by over 2 eV, so levels may lie further from one edge or both than is given, and one just inside the true gap may be missed."]}, "run_times": {"this_property": ["Our DFT code, r²SCAN single point (14 atoms, 75 k-points): 11 s on 4 vCPUs (Intel Xeon).", "Our DFT code, HSE06 single point (14 atoms, 36 k-points): 16 s on 16 vCPUs (AMD EPYC).", "Our DFT code, r²SCAN single point with band energies (14 atoms, 144 k-points, bands at 4 k-points): 12 s on 4 vCPUs (AMD EPYC).", "Our DFT code, r²SCAN DFPT Γ-point phonons, permittivity and Born charges with their ground state (14 atoms, 75 k-points, further k-points of its own for the field's response): 27 s on 16 vCPUs (AMD EPYC).", "pydefect, finite-size charge corrections, 10 runs: 2 to 3 s each on 4 vCPUs, summing to 24 s.", "Its runs, timed or not, include those on the perfect crystal, and the semilocal search for the defect's structures."]}}